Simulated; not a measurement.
{"formula": "TaNi3", "space_group": "P2_1/m", "property": "relaxed structure and ground state", "method": {"name": "r²SCAN", "program": "VASP 6.6.1", "in_general": "The crystal is relaxed with density functional theory in VASP, a plane-wave PAW code, using r²SCAN, a meta-GGA functional, with spin. DFT starts from a learned potential's guess (PET-MAD or PET-OMat) where that lies near the starting structure, and from the starting structure too where the guess goes far. A few collinear magnetic orders are tried wherever a moment survives, and the relaxation keeps the starting symmetry unless such an order lowers it. All this is at 0 K, for perfectly ordered crystals, without zero-point energy, spin–orbit coupling, a Hubbard U or long-range dispersion forces. VASP gives the energies, forces and stresses, and our own optimiser moves the atoms and the cell, with the stress corrected for the finite cutoff."}, "values": {"volume_Å3_per_atom": 11.97, "density_g_per_cm3": 12.38, "formation_energy_eV_per_atom": -0.341, "cohesive_energy_eV_per_atom": 5.79, "band_gap_eV": 0.0, "magnetic_order": "none"}, "structure": {"cell": {"a": 4.497, "b": 5.07, "c": 8.554, "beta": 100.85}, "sites": [["Ta", "2e", 0.1122, 0.25, 0.378], ["Ta", "2e", 0.2901, 0.25, 0.8726], ["Ni", "2e", 0.701, 0.25, 0.1268], ["Ni", "2e", 0.8663, 0.25, 0.6239], ["Ni", "4f", 0.205, 0.0013, 0.1231], ["Ni", "4f", 0.3865, 0.5025, 0.6267]], "relaxed_in": "r²SCAN", "starting_structure": "a calculated one from the Materials Project", "before_relaxation": {"space_group": "P2_1/m", "cell": {"a": 4.5, "b": 5.078, "c": 8.564, "beta": 100.88}, "sites": [["Ta", "2e", 0.1125, 0.25, 0.3782], ["Ta", "2e", 0.2895, 0.25, 0.8725], ["Ni", "2e", 0.7021, 0.25, 0.1266], ["Ni", "2e", 0.8658, 0.25, 0.6238], ["Ni", "4f", 0.2058, 0.0013, 0.1232], ["Ni", "4f", 0.3859, 0.5026, 0.6267]]}}, "notes_on_the_results": {"notes": ["Relaxed TaNi₃: space group P2_1/m, 16 atoms in the primitive cell, 11.97 Å³ per atom, 12.38 g/cm³", "Neighbours: Ta1 has 12 Ni at 2.54 to 2.62 Å [anticuboctahedron]. Ta2 has 12 Ni at 2.54 to 2.60 Å [cuboctahedron]. Ni1 has 4 Ta (2 at 2.54, 1 at 2.56 and 1 at 2.58 Å) and 8 Ni at 2.55 to 2.60 Å [cuboctahedron]. Ni2 has 8 Ni at 2.51 to 2.66 Å and 4 Ta (2 at 2.54, 1 at 2.55 and 1 at 2.57 Å) [anticuboctahedron]. Ni3 has 8 Ni at 2.52 to 2.60 Å and 4 Ta at 2.57 to 2.62 Å [cuboctahedron]. Ni4 has 8 Ni at 2.51 to 2.66 Å and 4 Ta (1 at 2.56, 1 at 2.57 and 2 at 2.59 Å) [anticuboctahedron]. The shortest Ta–Ta distance is 3.55 Å.", "Formation energy: −0.341 eV per atom, from bcc Ta (space group Im-3m) and ferromagnetic fcc Ni (space group Fm-3m).", "Cohesive energy: 5.79 eV per atom, from free atoms. The elements' own are Ta 7.90, Ni 4.63. These all leave out spin–orbit coupling, which usually lowers a free atom's energy more than a bound one's, and so would probably lower the crystal's cohesive energy by up to about 0.18 eV per atom.", "Magnetism: no moments. No lower state came from starting with parallel spins.", "Band gap (r²SCAN): none, so it is a metal. The density of states at the Fermi level, averaged over about 0.1 eV, is 0.43 per eV per atom."]}, "run_times": {"this_calculation": ["VASP, r²SCAN single point (16 atoms, 24 k-points, spin-polarised, light settings): 11 min on 4 vCPUs (Intel Xeon).", "VASP, r²SCAN single point, 4 runs (16 atoms): from 6.4 min (120 k-points, light settings) to 51 min (270 k-points) on 16 vCPUs (AMD EPYC), summing to 77 min.", "The learned potential PET-OMat, finite-difference Hessian to precondition DFT's relaxation (16 atoms): 11 s on 4 vCPUs (AMD EPYC).", "VASP, r²SCAN relaxation (16 atoms, 108 k-points, 5 steps): 35 min on 16 vCPUs (Intel Xeon).", "VASP, r²SCAN single point with band energies (16 atoms, 270 k-points, bands at 198 k-points): 33 min on 32 vCPUs (AMD EPYC).", "Together these used 48 vCPU-hours."]}}